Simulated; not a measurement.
{"material": "amorphous Hf₇₈Ta₂₂ oxide", "nominal_atomic_percent": {"Hf": 25.08, "O": 67.85, "Ta": 7.07}, "how_its_cells_were_made": "The learned potential PET-MAD-S 1.6 cooled 6 melts of about 100 atoms (starting temperature 4300 to 4500 K) at 95 to 99 K/ps, with its pressure corrected to DFT's, to 45% of their starting temperature, and then to 300 K in a few ps. VASP, in r²SCAN+rVV10 without spin, then relaxed each glass's atoms and volume at 0 K. Springs kept the hot anions from pairing. So fast a quench leaves more disorder than a real glass has, and the composition may really crystallise or unmix.", "cell": "Number 3 of 6. One cell's values scatter about the glass's.", "atoms_in_the_cell": {"Hf": 25, "O": 70, "Ta": 8}, "structure": {"method": "A learned potential's quench, last relaxed in r²SCAN+rVV10 by our DFT code.", "cubic_cell_side_angstrom": 10.769, "positions_angstrom": {"Hf": [[4.91, 10.26, 5.46], [6.4, 9.95, 2.52], [6.15, 2.34, 10.58], [2.8, 9.0, 2.47], [9.99, 2.37, 6.03], [2.01, 9.3, 10.04], [0.45, 3.9, 10.26], [2.97, 3.66, 1.87], [7.57, 4.06, 8.37], [8.75, 5.65, 0.37], [1.99, 0.81, 4.79], [7.61, 7.62, 4.51], [0.68, 6.69, 1.93], [0.07, 7.06, 8.96], [10.46, 6.55, 5.73], [10.41, 9.94, 6.55], [0.81, 1.0, 1.09], [10.23, 9.91, 3.54], [3.08, 6.15, 9.86], [9.03, 8.94, 0.64], [1.86, 4.37, 6.96], [7.43, 4.28, 4.8], [0.01, 3.97, 3.36], [4.82, 2.73, 6.74], [5.95, 5.19, 1.77]], "O": [[9.96, 10.52, 1.5], [4.56, 9.04, 7.02], [3.63, 5.35, 7.9], [0.38, 8.18, 7.17], [8.51, 5.91, 5.29], [3.6, 2.03, 3.02], [5.59, 0.65, 7.18], [9.56, 8.35, 4.96], [8.68, 10.3, 9.87], [0.98, 9.79, 5.03], [1.99, 2.13, 10.36], [4.15, 9.11, 10.13], [6.06, 4.63, 6.64], [4.89, 3.32, 1.12], [3.41, 4.03, 5.62], [0.78, 8.54, 2.69], [5.7, 3.21, 8.7], [1.01, 0.49, 3.02], [2.29, 7.63, 0.78], [2.1, 7.62, 8.95], [3.43, 10.08, 4.06], [0.57, 0.17, 9.49], [5.33, 0.74, 9.84], [9.49, 7.21, 1.62], [2.3, 10.37, 0.95], [9.92, 4.48, 1.58], [6.06, 8.92, 4.34], [6.78, 6.06, 3.5], [8.24, 9.19, 2.92], [4.85, 6.94, 9.19], [1.08, 0.86, 6.76], [7.89, 2.23, 9.45], [0.09, 8.62, 10.32], [3.0, 10.65, 8.61], [0.93, 2.6, 4.76], [9.32, 4.58, 9.47], [1.87, 4.99, 2.95], [1.8, 6.07, 5.73], [4.54, 6.3, 0.72], [6.97, 9.25, 0.67], [6.32, 1.15, 1.64], [6.78, 7.46, 6.5], [7.14, 4.28, 0.26], [9.45, 0.93, 7.48], [9.66, 0.52, 4.98], [3.73, 1.22, 5.72], [0.37, 2.79, 8.36], [2.39, 4.57, 0.17], [10.16, 2.15, 0.04], [10.73, 4.44, 6.21], [8.79, 7.43, 9.83], [8.24, 3.31, 6.66], [6.43, 8.81, 9.05], [6.98, 6.73, 0.84], [6.94, 5.98, 8.53], [4.36, 4.7, 3.13], [9.12, 3.26, 4.29], [3.02, 2.76, 7.81], [1.09, 2.84, 1.91], [4.55, 6.57, 5.59], [8.6, 9.26, 7.26], [5.98, 0.59, 3.99], [1.23, 5.26, 8.69], [9.37, 6.6, 7.55], [0.21, 5.98, 0.01], [3.02, 7.26, 3.43], [5.86, 2.84, 4.97], [4.83, 8.81, 1.82], [10.61, 5.98, 3.75], [6.87, 3.6, 2.87]], "Ta": [[7.89, 7.8, 8.07], [5.26, 6.25, 7.36], [3.29, 5.75, 4.48], [5.55, 7.95, 0.11], [5.0, 10.13, 8.58], [9.42, 1.07, 9.35], [5.5, 2.24, 3.12], [1.87, 1.45, 8.55]]}}, "density": {"method": "The volume that VASP's r²SCAN+rVV10 gave after the learned potential's quench.", "known_error": "It was 4% from the measured density (root mean square) in 45 oxide glasses and dense films.", "g_per_cm3": 9.35}, "thermal_conductivity": {"method": "Calculated by the harmonic theory of Allen and Feldman, in r²SCAN+rVV10 without spin, by our plane-wave PAW DFT code. That relaxed the cell's atoms again at its volume, to 0.003 eV/Å, and found its force constants by perturbation theory, at 500 eV and Γ. They were interpolated to 4×4×4 wavevectors, with the long-ranged forces of the Born charges. A mode's diffusivity sums its couplings to the others by the heat flux, and we gave that sum's delta function a Gaussian's standard deviation of 1.1 meV, which is four spacings of the lower half of the modes. The modes have Bose–Einstein statistics, and the structure is frozen at every temperature. Anharmonicity, the long free paths of sound waves, any electrons' heat and a film's interfaces are left out.", "known_error": "It usually reads low, and it failed its check on films. For about 55 bulk oxide glasses at room temperature, it gave a median 0.8 of the measured value, and 0.65 to 1.1 for eight in ten. About a quarter of those were measured as diffusivities, which we multiplied by our own heat capacities. For 19 oxide and nitride films the median was 0.8 too, but that range was 0.5 to 1.6, and it predicted the changes between one laboratory's films no better than assuming none. In–Zn and In–Ga–Zn oxides read 0.45 to 0.75, and no oxide of Hf or Zr could be checked. Other temperatures are nearly unchecked, and the cold values can be much lower still, as Si₃N₄'s was at 100 K.", "cautions": ["Some of these results are doubtful; see the notes after them."], "at_300_k_w_per_m_k": 0.882, "along_x_y_and_z_at_300_k_w_per_m_k": [0.855, 0.907, 0.883], "by_temperature_w_per_m_k": {"100 K": 0.428, "150 K": 0.592, "200 K": 0.719, "250 K": 0.813, "300 K": 0.882, "400 K": 0.968, "500 K": 1.02, "600 K": 1.04}, "notes_on_the_results": {"cautions": ["In this cell, some interpolated modes away from Γ are imaginary, and are left out."]}}, "dielectric_response": {"method": "Perturbation theory in r²SCAN+rVV10 by our DFT code, on a shifted 2×2×2 mesh, with the ions' part from the harmonic modes at Γ. One soft mode can dominate that part in a cell.", "known_error": "These weren't themselves checked against measurements. In 356 oxide cells both constants were a median 2% above those of a method in VASP, whose static constant erred by about 25% against measured oxides. That one was 1.6 to 1.8 times too high for five of nine films with much La or Zr, and only 0.4 to 0.6 of the four highest measured constants, those of Nb₂O₅, SrTa₂O₆, LaLuO₃ and a bismuth borate.", "electronic_dielectric_constant": 4.57, "static_dielectric_constant": 24.4, "mean_born_charges_e": {"Hf": 5.12, "O": -2.54, "Ta": 6.17}}, "run_times": ["r²SCAN+rVV10 relaxation, perturbation theory with a field and Allen–Feldman sums in our DFT code (103 atoms): 883 s on 16 vCPUs (AMD EPYC)."]}